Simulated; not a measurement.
{"formula": "Li2Sn", "space_group": "Cmcm", "property": "Mössbauer parameters", "of": {"nucleus": "119Sn"}, "method": {"name": "r²SCAN", "program": "dft", "known_error": "In our tests its isomer shifts missed 27 measured ones by 0.12 mm/s on average, and its splittings were typically a quarter off, and too large for tin(II)."}, "notes": ["The parameters are for atoms at rest. Velocities are for the γ ray of 23.87 keV. The splitting has the sign of eQVzz, for the excited level's tabulated quadrupole moment Q of −132 mb (Stone, IAEA, INDC(NDS)-0833, 2021).", "The isomer shift is against CaSnO₃ or SnO₂, from the density at the nucleus by a straight line that is fitted to the measured shifts of 27 sites. How well it ranks similar crystals hasn't been tested.", "Spin–orbit coupling is left out, which can move the gradients at and beside Sn. In our tests it moved some heavy elements' by next to nothing, and Bi's in Bi₂Se₃ by over half."], "structure": {"cell": {"a": 9.019, "b": 5.079, "c": 4.884}, "sites": [["Li", "8g", 0.17, 0.1865, 0.25], ["Sn", "4c", 0, 0.6938, 0.25]], "relaxed_in": "r²SCAN", "starting_structure": "a calculated one from the Open Quantum Materials Database"}, "values": {"sites": {"Sn": {"isomer_shift_mm_per_s": 2.07, "quadrupole_splitting_mm_per_s": 2.0, "Vzz_1e21_V_per_m2": -23.9, "asymmetry": 0.25, "Vzz_axis": "along a (towards a neighbouring Li)"}}}, "ground_state": {"method": "r²SCAN", "program": "dft", "energy_above_hull_meV_per_atom": 6, "magnetic_order": "none"}, "notes_on_the_results": {"notes": ["By Löwdin's projections, Sn's valence shell holds 1.55 s and 3.49 p electrons, of which the p orbital along the axis of Vzz holds 1.48 electrons, and the two across it 1.00 each on average. These counts move charge from anions to cations, so they compare only between sites with like neighbours, and to about 0.03 electron. In our tests such counts followed large changes of a gradient, but not always those of about 10%. In a few test crystals an s electron was worth about +3.6 mm/s of shift, and a p electron −0.4."]}, "run_times": {"this_property": ["r²SCAN single point with electric field gradients, 2 runs (6 atoms): 5 s (1,760 k-points) and 11 s (3,744 k-points) on 16 vCPUs.", "r²SCAN single point (6 atoms, 800 k-points): 20 s on 4 vCPUs (Intel Xeon).", "Together these used 5.6 vCPU-minutes."]}}